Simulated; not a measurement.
{"formula": "La2Ac3N4", "space_group": "P-3m1", "property": "relaxed structure and formation energy", "method": {"name": "r²SCAN+rVV10", "program": "dft", "known_error": "On layered crystals in our tests, it missed measured formation enthalpies by 0.08 eV per atom and volumes by 1.9% on average."}, "notes": ["A learned potential took the relaxation's first steps, and DFT finished it. No distortion of lower symmetry was looked for, except any that an order of spins or orbitals brings, so the crystal may be unstable against one.", "The values with spin–orbit coupling rest on a further run, with no atom moved. All the others leave it out.", "The hull is built from a list of measured and predicted phases of these elements, in the same method. Most of those were relaxed by a learned potential and then loosely by DFT, which in a few left the potential's cell as it was.", "The states at the Fermi level are averaged over about 0.1 eV.", "A label such as Ac1 counts that element's sites, in the structure's order.", "The formation energy is relative to double hcp La, fcc Ac and N₂ molecules.", "Our list of phases has no other structure of this formula, so none was compared.", "Actinium has no stable isotope, so this crystal is radioactive."], "structure": {"cell": {"a": 3.801, "c": 16.112}, "sites": [["La", "2d", "1/3", "2/3", 0.1888], ["Ac", "1a", 0, 0, 0], ["Ac", "2d", "1/3", "2/3", 0.6223], ["N", "2c", 0, 0, 0.2982], ["N", "2d", "1/3", "2/3", 0.895]], "relaxed_in": "r²SCAN+rVV10", "before_relaxation": {"source": "a calculated one from the Alexandria database", "space_group": "P-3m1", "cell": {"a": 3.821, "c": 16.213}, "sites": [["La", "2d", "1/3", "2/3", 0.1874], ["Ac", "1a", 0, 0, 0], ["Ac", "2d", "1/3", "2/3", 0.6234], ["N", "2c", 0, 0, 0.2995], ["N", "2d", "1/3", "2/3", 0.8938]]}}, "values": {"formation_energy_eV_per_atom": -1.307, "energy_above_hull_meV_per_atom": 6, "cohesive_energy_eV_per_atom": 5.66, "band_gap_eV": 0.0, "states_at_fermi_level_per_eV_per_atom": 0.26, "unenhanced_sommerfeld_coefficient_mJ_per_K2_per_mol_of_atoms": 0.61, "density_g_per_cm3": 8.36, "volume_Å3_per_atom": 22.4, "magnetic_order": "none", "formation_energy_with_spin_orbit_eV_per_atom": -1.313, "band_gap_with_spin_orbit_eV": 0.0, "states_at_fermi_level_with_spin_orbit_per_eV_per_atom": 0.25, "dimensions_of_bonding": 2, "is_polar": false, "nearest_neighbours_Å": {"Ac–N": 2.54, "La–N": 2.58}, "neighbours": {"La": "6 N (3 at 2.58 and 3 at 2.81 Å), 6 Ac at 3.75 Å and 6 La at 3.80 Å [LaN₆ octahedron, angles 85 to 95°]", "Ac1": "6 N at 2.77 Å, 6 La at 3.75 Å and 6 Ac at 3.80 Å [AcN₆ octahedron, angles 87 to 93°]", "Ac2": "3 N at 2.54 Å, 3 La at 3.75 Å and 6 Ac at 3.80 Å", "N1": "3 Ac at 2.54 Å and 3 La at 2.81 Å", "N2": "3 La at 2.58 Å and 3 Ac at 2.77 Å"}, "lowest_mixture_of_other_formulas": [{"formula": "Ac4N3", "space_group": "R-3m", "share_of_atoms": 0.518, "formation_energy_eV_per_atom": -1.165, "structure_is_from": "Alexandria"}, {"formula": "LaN", "space_group": "I4mm", "share_of_atoms": 0.444, "formation_energy_eV_per_atom": -1.593, "structure_is_from": "our own calculations"}, {"formula": "Ac", "space_group": "P6_3/mmc", "share_of_atoms": 0.037, "formation_energy_eV_per_atom": -0.018, "lies_below_the_elements_reference": true, "structure_is_from": "the Materials Project"}], "energy_above_that_mixture_meV_per_atom": 6}, "notes_on_the_results": {"notes": ["Through its 6 N, La shares edges with 6 La and 6 Ac, and corners with 6 Ac. Through its 6 N, Ac1 shares edges with 6 La and 6 Ac, and corners with 6 La. Through its 3 N, Ac2 shares edges with 3 La, and corners with 3 La and 6 Ac (Ac–N–Ac 97°).", "The strongest bonds, judged by their lengths, form layers, and the shortest contact between those is Ac–Ac at 4.51 Å.", "The LaN in the mixture lies 10 meV per atom below a measured form, which is in space group Fm-3m (COD 1537959).", "No lower state came from starting with parallel spins."]}, "run_times": {"relaxation_and_ground_state": ["The learned potential PET-MAD, first guess at the structure, which DFT may not use (9 atoms): 9 s on 4 vCPUs (Intel Xeon).", "r²SCAN+rVV10 single point, 5 runs (9 atoms): from 20 s (225 k-points, light settings) to 54 s (225 k-points, spin-polarised, light settings) on 4 vCPUs (Intel Xeon), summing to 3.1 min.", "r²SCAN+rVV10 relaxation (9 atoms, 225 k-points, 10 steps): 77 s on 16 vCPUs (Intel Xeon).", "r²SCAN+rVV10 single point with band energies (9 atoms, 300 k-points, bands at 141 k-points): 14 s on 16 vCPUs (Intel Xeon).", "r²SCAN+rVV10 single point with density of states (9 atoms, 144 k-points, 1,152-point k-mesh for the density of states): 12 s on 16 vCPUs (Intel Xeon).", "r²SCAN+rVV10+SOC single point with density of states (9 atoms, 144 k-points, 1,152-point k-mesh for the density of states): 2.0 min on 16 vCPUs (Intel Xeon).", "Together these used 73 vCPU-minutes."]}}